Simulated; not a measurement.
{"formula": "RbAgMg2Br6", "space_group": "C2/c", "property": "Bader charges", "method": {"name": "r²SCAN+rVV10, with Bader's analysis of the density", "program": "our DFT code", "known_error": "In our tests on over 100 crystals, our DFT code's and VASP's mean charges of an element differed by 0.01 e in the median, and by about 0.3 e at most, in perchlorates, where our DFT code's match a calculation with all the electrons."}, "notes": ["Sites are numbered by element in the order of the structure's list, and are given only where an element's atoms differ by 0.05 e or more.", "A Bader charge is not an oxidation state: in a salt it's usually smaller, and in an alloy it also counts how the atoms share the space.", "Our own script averages the atoms' charges, and gives any maximum of the density on a bond between two like atoms of a non-metal or metalloid to those atoms.", "The remaining notes are on the crystal's structure and ground state.", "r²SCAN+rVV10 puts Cu's and Ag's filled d levels too high, so such a compound's gap is typically 1 to 2 eV too narrow, and can close."], "caution": "The crystal's structure or ground state is in some doubt; see the notes after the results.", "structure": {"cell": {"a": 14.559, "b": 12.511, "c": 7.889, "beta": 111.97}, "sites": [["Rb", "4e", 0, 0.1592, 0.25], ["Ag", "4e", 0, 0.8088, 0.25], ["Mg", "8f", 0.1901, 0.436, 0.2078], ["Br", "8f", 0.1393, 0.2627, 0.0496], ["Br", "8f", 0.1263, 0.0528, 0.6608], ["Br", "8f", 0.1256, 0.4183, 0.4688]], "relaxed_in": "r²SCAN+rVV10", "starting_structure": "a calculated one from the Alexandria database"}, "values": {"mean_charges_e": {"Rb": 0.84, "Ag": 0.5, "Mg": 1.7, "Br": -0.79}, "charges_of_unlike_sites_e": {"Br1": -0.74, "Br2": -0.77, "Br3": -0.86}, "mean_basin_volumes_Å3": {"Rb": 27.1, "Ag": 24.9, "Mg": 6.7, "Br": 43.3}}, "ground_state": {"method": "r²SCAN+rVV10", "program": "our DFT code", "energy_above_hull_meV_per_atom": 107, "magnetic_order": "none"}, "notes_on_the_results": {"notes": ["The basins leave out 2% of the cell, where the density is under 0.001 electrons per bohr³.", "The remaining notes are on the crystal's structure and ground state.", "The crystal's relaxation moved far from the starting structure."]}, "run_times": {"this_property": ["Our DFT code, r²SCAN+rVV10 single point with Bader charges (20 atoms, 60 k-points): 20 s on 16 vCPUs (Intel Xeon)."]}}